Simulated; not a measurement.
{"formula": "Sr3YFe2O8", "space_group": "Cm", "property": "band gap", "method": {"name": "HSE06, without phonons or spin–orbit coupling", "program": "dft", "known_error": "In our tests on 44 magnetic insulators of 3d metals, HSE06 missed the measured gap, mostly an edge of absorption, by 0.7 eV on average, and was usually too wide."}, "notes": ["The least direct gap is taken within one spin.", "HSE06's band edges were sought on its k-mesh, at points where the ground state's bands lie at or near their edges, and where its own levels pointed to a narrower gap. So a place that symmetry doesn't fix is usually taken from those bands, and is only rough.", "HSE06 can hold up moments and open a false gap in a compound that is really a metal, as many with one d electron or a mixed valence are.", "Coordinates of k are in the reciprocal axes of the conventional cell.", "The remaining notes are on the crystal's structure and ground state.", "r²SCAN+U can choose the wrong magnetic order, or give one to a crystal that really has none."], "caution": "The crystal's structure or ground state is in some doubt; see the notes after the results.", "structure": {"cell": {"a": 12.614, "b": 5.358, "c": 5.437, "beta": 90.02}, "sites": [["Sr", "2a", 0, 0, 0], ["Sr", "2a", 0.2068, 0, 0.5035], ["Sr", "2a", 0.5006, 0, 0.5071], ["Y", "2a", 0.7151, 0, 0.0297], ["Fe", "2a", 0.3454, 0, 0.0053], ["Fe", "2a", 0.8561, 0, 0.5044], ["O", "2a", 0.0109, 0, 0.5179], ["O", "2a", 0.189, 0, 0.0274], ["O", "2a", 0.5458, 0, 0.9748], ["O", "2a", 0.6949, 0, 0.4456], ["O", "4b", 0.3412, 0.2522, 0.7665], ["O", "4b", 0.3585, 0.2458, 0.2439]], "relaxed_in": "r²SCAN+U (U = 2.5 eV on Fe)", "starting_structure": "a guess, made by putting other elements into a known structure and scaling its cell"}, "values": {"band_gap_eV": 1.12, "gap_type": "indirect", "valence_top_at": "zone-boundary point k = (1, 0, −0.5)", "conduction_bottom_at": "zone-boundary point k = (0.5, 0.5, 0)", "least_direct_gap_eV": 1.3, "least_direct_gap_at": "near k = (0.02, 0.5, 0)", "sizes_of_the_largest_moments_within_atomic_spheres_μB": {"Fe": 3.88, "O": 0.22}}, "ground_state": {"method": "r²SCAN+U", "program": "dft", "energy_above_hull_meV_per_atom": 42, "band_gap_eV": 0.3, "magnetic_order": "ferromagnetic", "kind_of_order_is_decided_in_this_method": false}, "notes_on_the_results": {"notes": ["Both edges belong to the majority spin.", "The remaining notes are on the crystal's structure and ground state.", "The crystal's relaxation began in space group Amm2 with 14 atoms in the primitive cell, and didn't keep that symmetry.", "The magnetic order is undecided, since an order that lay near or below parallel spins in rougher runs has no final run on this structure."]}, "run_times": {"this_property": ["HSE06 single point with band energies (14 atoms, 36 k-points, bands at 7 k-points, spin-polarised): 58 s on 16 vCPUs (AMD EPYC)."]}}